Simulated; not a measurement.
{"formula": "BiCu3S3", "space_group": "P2_12_12_1", "property": "the electronic and static permittivities, Born charges and optical vibrations at Γ", "method": {"name": "the dielectric response, starting from the crystal as relaxed in PBE+D3", "program": "our DFT code", "run_in": "PBE+D3", "as_run": ["Our DFT code calculated the response to a field and the vibrations at Γ by perturbation theory in PBE+D3, for the relaxed crystal."], "by_quantity": ["birefringence: PBE+D3, of the electrons alone, at long wavelengths; in size", "refractive index: PBE+D3, of the electrons alone, at long wavelengths"], "in_general": "Perturbation theory gives the electronic permittivity and, except in most magnets, the Born charges. Where it can't take the ground state's functional, another stands in. Harmonic vibrations give the ions' part. Against measurements, r²SCAN's electronic permittivity was typically 5% off (HSE06's 2%), at worst 31% high or 66% low, and the top frequency 3%. Across 120 crystals, r²SCAN's static permittivity was typically 4% off below 20, and 21% above. Our DFT code gives the electrons' response and force constants. A repeat uses VASP. Our own scripts take slopes where runs give only forces or Berry phases, impose symmetry and sum rules, find the modes, and apply Gonze and Lee's formulas."}, "notes": ["Our DFT code calculated the response to a field and the vibrations at Γ by perturbation theory in PBE+D3, for the relaxed crystal."], "caution": "Some of these results are doubtful; see the notes after them.", "structure": {"cell": {"a": 6.271, "b": 7.466, "c": 10.482}, "sites": [["Bi", "4a", 0.1027, 0.1444, 0.2615], ["Cu", "4a", -0.0133, 0.5555, 0.552], ["Cu", "4a", 0.0078, 0.2149, 0.6084], ["Cu", "4a", 0.1034, 0.3886, 0.9205], ["S", "4a", 0.1205, 0.8128, 0.4259], ["S", "4a", 0.1338, 0.8286, 0.0737], ["S", "4a", 0.1565, 0.5445, 0.741]], "relaxed_in": "PBE+D3", "starting_structure": "a measured one from the Crystallography Open Database"}, "values": {"electronic_permittivity": 17.75, "static_permittivity": 42.4, "refractive_index": 4.213, "birefringence": 0.468, "lowest_optical_vibration_at_Γ_in_cm⁻¹": 27, "highest_vibration_at_Γ_without_the_longitudinal_shift_in_cm⁻¹": 362, "highest_vibration_at_Γ_with_the_longitudinal_shift_in_cm⁻¹": 362}, "notes_on_the_results": {"notes": ["Electronic permittivity ε∞, with the ions held: 16.37 along a, 20.38 along b and 16.49 along c, with a mean of 17.75. Well below the gap and above the vibrations, the mean gives a refractive index of 4.213, and the birefringence is 0.468. In PBE+D3, whose gaps are usually too narrow, the least direct gap is only 0.78 eV, and spin–orbit coupling is left out, so the index and the figures that follow from it may be far off.", "Born charges in e, as means over directions, with their range over an element's sites: Bi +5.18, Cu +0.64 to +0.76, S −2.50 to −2.38.", "Static permittivity, with the ions free and the cell held: 25.1 along a, 74.8 along b and 27.4 along c, with a mean of 42.4. Of the 24.7 that the ions add to the mean, 9.36 comes from the vibration at 35 cm⁻¹ (kinetic energy 49% Bi and 45% Cu), 3.91 from that at 79 cm⁻¹ (65% Cu, 24% S and 11% Bi) and 2.80 from that at 179 cm⁻¹ (65% S and 33% Cu). The polar vibrations' mean frequency, weighted by what each adds and taken over inverse squares, is 50 cm⁻¹.", "Optical vibrations at Γ, without the longitudinal shift, run from 27 to 362 cm⁻¹, and number 81. The lowest one's kinetic energy is 80% Bi and 16% Cu, and the highest one's 76% S and 23% Cu. With the field that a long polar wave brings, the polar vibrations reach 355 cm⁻¹ at most, so the highest frequency is still the 362 of one that isn't polar."], "on_the_method": {"caveats": ["In PBE+D3, whose gaps are usually too narrow, the least direct gap is only 0.78 eV, and spin–orbit coupling is left out, so the index and the figures that follow from it may be far off."]}}, "run_times": {"this_calculation": ["Our DFT code, PBE+D3 DFPT Γ-point phonons, permittivity and Born charges with their ground state (28 atoms, 90 k-points, 480-point k-mesh for the field's response in a reduced basis): 2.7 h on 16 vCPUs (Intel Xeon).", "Our DFT code, PBE+D3 DFPT Γ-point phonons with their ground state (28 atoms, 320 k-points): 2.0 h on 32 vCPUs (AMD EPYC).", "Together these used 108 vCPU-hours."]}}